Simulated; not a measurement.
{"formula": "GaAlTe3", "space_group": "Cc", "property": "electronic permittivity and Born charges", "method": {"name": "HSE06 perturbation theory, with the ions held, on the structure from r²SCAN+rVV10", "program": "dft", "known_error": "In our tests of HSE06 on 19 crystals without moments, the electronic permittivity was typically 2% from the measured one, and at worst 35% too low."}, "notes": ["The indices and the reflectance, at normal incidence, hold well below the gap and above the vibrations, and the polarisability is by Clausius and Mossotti's relation. A single permittivity is a mean over directions, and the single index and the reflectance follow from the mean electronic permittivity. The principal indices are listed lowest first, and the birefringence is their spread.", "Tensors have x along a and y in the plane of a and b, and a Born tensor is that of the atom at its site's listed position, with a row for each direction of the field. An element's sites are numbered in the structure's order.", "The structure's stability wasn't tested in HSE06.", "The values leave out spin–orbit coupling.", "The remaining notes are on the crystal's structure and ground state.", "Without spin–orbit coupling, a narrow gap in r²SCAN+rVV10 of a compound of Sb, Te, Hg or Tl can be too wide as well as too narrow.", "With spin–orbit coupling a gap in r²SCAN+rVV10 is usually too narrow, so it needn't be nearer the real one than the gap without."], "caution": "Some of these results are doubtful; see the notes after them.", "structure": {"cell": {"a": 7.243, "b": 12.686, "c": 7.218, "beta": 108.55}, "sites": [["Ga", "4a", 0, 0.2505, 0], ["Al", "4a", 0.0284, 0.0866, 0.5042], ["Te", "4a", 0.3623, 0.4225, 0.6183], ["Te", "4a", 0.3894, 0.2375, 0.1119], ["Te", "4a", 0.3994, 0.083, 0.6456]], "relaxed_in": "r²SCAN+rVV10", "starting_structure": "a calculated one, made by putting other elements into a structure from the Materials Project or the Crystallography Open Database and relaxing it with the learned potential PET-OMat"}, "values": {"electronic_permittivity": 8.18, "refractive_index": 2.86, "principal_refractive_indices": [2.823, 2.834, 2.922], "birefringence": 0.099, "reflectance_below_the_gap": 0.232, "electronic_polarisability_Å3_per_formula_unit": 26.5, "electronic_permittivity_tensor": [[8.06, 0, -0.12], [0, 7.97, 0], [-0.12, 0, 8.51]], "born_charges_e": [{"site": "Ga", "mean": 2.59, "tensor": [[2.53, -0.43, 0.1], [0.45, 2.54, 0.25], [0.18, -0.28, 2.7]]}, {"site": "Al", "mean": 2.46, "tensor": [[2.58, -0.52, -0.14], [0.76, 2.36, -0.04], [-0.21, 0.16, 2.45]]}, {"site": "Te1", "mean": -1.76, "tensor": [[-0.93, -0.13, 0.45], [-0.08, -2.23, 0.08], [0.44, -0.09, -2.11]]}, {"site": "Te2", "mean": -1.63, "tensor": [[-1.98, -0.66, -0.31], [-0.42, -1.19, 0.51], [-0.37, 0.66, -1.73]]}, {"site": "Te3", "mean": -1.66, "tensor": [[-2.2, -0.27, -0.11], [-0.41, -1.48, -0.09], [-0.05, -0.17, -1.3]]}]}, "ground_state": {"method": "r²SCAN+rVV10", "program": "dft", "energy_above_hull_meV_per_atom": 2, "magnetic_order": "none"}, "notes_on_the_results": {"notes": ["Where the gap without exact exchange is narrow or closed, as it is here, HSE06's electronic permittivity can be far off."]}, "run_times": {"this_property": ["HSE06 single point (10 atoms, 3×3×3 k-mesh): 22 s on 16 vCPUs (AMD EPYC).", "HSE06 DFPT permittivity and Born charges with their ground state (10 atoms, 3×3×3 k-mesh, further k-points of its own for the field's response): 6.8 min on 32 vCPUs (AMD EPYC).", "Together these used 3.7 vCPU-hours."]}}